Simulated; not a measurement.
{"conductor": "ScAl (CsCl type)", "grain_boundary": "asymmetric 61.9° boundary (1 -5 5)/(-7 -1 1) (Σ17)", "series": ["Asymmetric high-angle grain boundaries in ScAl (CsCl type)", "The asymmetric 61.9° boundary (1 -5 5)/(-7 -1 1) (Σ17) in cubic conductors"], "method_of_the_energies": "Plane-wave PAW DFT in our DFT code, at 0 K, without vibrations or spin–orbit coupling. The periodic cell has 252 atoms, and two boundaries about 15 Å apart, which an inversion makes alike. r²SCAN relaxed its atoms (to 0.015 eV/Å, on a coarser mesh, and without the program's test for saddles) and its third vector. The energies are single points on a mesh of 14 k-points in the whole zone, in a single layer along the normal, with a Gaussian smearing of 0.15 eV extrapolated to none, and with the search for lower electronic states on. Those in PBEsol and RPBE are on r²SCAN's structures, scaled evenly to each method's own bulk volume. The plane waves fade out smoothly around 450 eV in r²SCAN, 450 eV in PBEsol and 450 eV in RPBE. The boundary's energy is the excess over the perfect crystal, on the same k-points in the plane, so that much of their error cancels.", "method_of_the_resistance": "Landauer transmission at zero bias between two semi-infinite perfect crystals, from plane-wave PAW DFT in our DFT code, in r²SCAN, PBEsol and LAK (the meta-GGA of Lebeda, Aschebrock and Kümmel), all on one structure. The junction's potential comes from a slab of 384 atoms, with about 15 Å or more of each crystal, k-points that span 38 Å or more, a Gaussian smearing of 0.1 eV and no search for lower electronic states. Each crystal's potential comes from a bulk run of its own. The plane waves fade out smoothly around 330 eV in r²SCAN, 300 eV in PBEsol and 570 eV in LAK. The conductance per area, G, is averaged over the electrons' energies at 300 K, with the atoms at rest, and is summed over 32 inequivalent k-points in r²SCAN, on a fixed mesh of 10×6. With G₁ and G₂ the perfect crystals' ballistic conductances, the specific resistance is 1/G − (1/G₁ + 1/G₂)/2, a formula that takes the arriving electrons' directions to be randomised. 1 fΩ m² is 10⁻¹⁵ Ω m². The junction is one boundary of the periodic cell, cut midway to the next on each side, and not relaxed again. The program's second, refined self-consistent run was left out.", "structure_found_by": "Learned potentials only proposed the structures. 4 independent searches, and one more from their best, made 16,164 trials on the learned NEP89 and PET-MAD-XS, many with annealing, that varied the grains' slide and the boundary's number of atoms, and exchanged unlike atoms, at the crystal's own composition. The learned PET-MAD ranked the best, and another learned potential annealed the lowest again. r²SCAN relaxed 18 candidates, and this is the lowest that ended soundly, as the relaxation's mesh ranked them. No larger repeat was tried, and the search kept the boundary to a layer about 10 Å thick.", "tests": "These tests began from our usual meshes, which have a single layer of k-points along the normal. We tested one randomly drawn high-angle boundary in each of nine conductors, in r²SCAN. Grains about 1.7 times as thick changed the energy by at most 3%. Outside MoSi2, they changed the resistance by 4% in Cu and by under 2% in the rest. In six, 18 Å of each crystal in place of 11, and a finer sum over k-points, each changed the resistance by under 1%. MoSi2's changed by 7% with a longer slab and by 2% with a finer sum. Searches twice as long, from other seeds, changed the energy by at most 1.9% for eight boundaries in elemental metals and eight in compounds, but two of their resistances by 5 and 9%. For one boundary each in CoAl, RhAl, IrAl, NiSi and NiSi2, 22 Å of each crystal in place of 15 changed the resistance by at most 0.4%, though a crystal's potential had strayed by up to 0.5 eV. On 15 ordered grain boundaries in 11 conductors, 25 Å of each crystal in the slab changed the resistance by at most 0.5%. As a second code, SIESTA with TBtrans repeated 21 of our smaller general boundaries and faults in PBEsol, on the same structures and by the same formula. Of those, 9 had guests, and all were drawn at random. Our DFT code's whole resistance differed from SIESTA's by a median 0.9%, and by at most 19%.", "lab_check": "We found no usable measurement of the resistance of a boundary or fault in such a compound. On elemental metals' clean boundaries this method missed its lab check, as in earlier studies, since real polycrystals resisted up to several times as much. These energies haven't been compared with measurements.", "geometry": {"chosen": "At random, from the boundaries with unlike planes on the two sides that fit a small periodic cell, are turned by over 15° and lie over 10° from a symmetric one, leaving out those near Σ3 to Σ11. It stands for a general boundary, but isn't a draw from a real film's.", "lower grain": {"plane": "(1 -5 5)", "along_x": "[0 -1 -1]"}, "upper grain": {"plane": "(-7 -1 1)", "along_x": "[0 -1 -1]"}, "disorientation_deg": 61.9, "that_smallest_equivalent_rotation's_axis_from_the_boundary's_normal_deg": 37, "sigma": 17, "largest_strain_of_either_grain_in_the_plane_percent": 0.0, "r²SCAN_lattice_constants_A": [3.37, 3.37, 3.37]}, "doubts": ["Some of these results are doubtful; see the notes after them."], "energy_J_m2": {"r²SCAN": 0.62, "PBEsol": 0.66, "RPBE": 0.52}, "resistance": {"r²SCAN": {"specific_resistance_fOhm_m2": 3.78, "conductance_per_fOhm_m2": 0.1561, "perfect_crystal's_ballistic_conductance_per_fOhm_m2": {"lower grain": 0.384, "upper grain": 0.378}, "percent_of_channels_reflected": {"lower grain": 59.3, "upper grain": 58.7}, "percent_that_must_reflect_for_want_of_a_channel_at_the_same_wavevector_of_this_cell": {"lower grain": 5.0, "upper grain": 3.0}, "change_in_the_resistance_on_every_other_k_point_percent": -4.8}, "PBEsol": {"specific_resistance_fOhm_m2": 3.85, "conductance_per_fOhm_m2": 0.1545, "perfect_crystal's_ballistic_conductance_per_fOhm_m2": {"lower grain": 0.384, "upper grain": 0.377}, "percent_of_channels_reflected": {"lower grain": 59.8, "upper grain": 59.0}, "percent_that_must_reflect_for_want_of_a_channel_at_the_same_wavevector_of_this_cell": {"lower grain": 5.0, "upper grain": 3.0}, "change_in_the_resistance_on_every_other_k_point_percent": -3.4}, "LAK": {"specific_resistance_fOhm_m2": 3.84, "conductance_per_fOhm_m2": 0.1533, "perfect_crystal's_ballistic_conductance_per_fOhm_m2": {"lower grain": 0.375, "upper grain": 0.371}, "percent_of_channels_reflected": {"lower grain": 59.1, "upper grain": 58.7}, "percent_that_must_reflect_for_want_of_a_channel_at_the_same_wavevector_of_this_cell": {"lower grain": 5.0, "upper grain": 4.0}, "change_in_the_resistance_on_every_other_k_point_percent": -5.7}}, "its_range_across_methods_as_percent_of_their_mean": 1.7, "resistivity_that_one_such_boundary_across_a_line_every_10_nm_would_add_uOhm_cm": {"r²SCAN": 37.8, "PBEsol": 38.5, "LAK": 38.4}, "resistance_over_that_of_a_wall_that_scatters_every_electron_at_random": {"r²SCAN": 1.4, "PBEsol": 1.5, "LAK": 1.4}, "copper_by_the_same_methods": {"of": "the same boundary", "specific_resistance_fOhm_m2": {"r²SCAN": 0.145, "PBEsol": 0.145, "LAK": 0.148}, "this_one's_over_that": {"r²SCAN": 26, "PBEsol": 27, "LAK": 26}}, "another_form_of_this_boundary": {"about": "In r²SCAN, the highest form on which one of the searches ended, as the relaxation's mesh ranked them.", "energy_J_m2": 0.76, "specific_resistance_fOhm_m2": 3.72}, "the_boundary": {"about": "In r²SCAN, against the perfect crystal with as many atoms. An atom is disturbed if its dozen or so nearest neighbours lie, as a root mean square, over 0.29 Å from their places on either side, where one of the wrong element counts as missing.", "repeat's_area_A2": 162.2, "excess_volume_A3_per_A2": 0.33, "disturbed_atoms_per_nm2": 51.2, "thickness_of_their_layer_A": 14.3, "change_in_pairs_within_3.14_A_per_nm2": {"Al–Al": 28.4, "Al–Sc": -24.0, "Sc–Sc": 4.9}, "shortest_distances_A": {"Al–Al": {"here": 2.52, "in_the_bulk": 3.37}, "Al–Sc": {"here": 2.73, "in_the_bulk": 2.92}, "Sc–Sc": {"here": 2.97, "in_the_bulk": 3.37}}, "roomiest_hole's_distance_to_its_atoms_A": {"here": 2.51, "in_the_bulk": 1.88}}, "structure": {"repeat_in_the_plane_A": [[9.5328, 0.0, 0.0], [2.3832, 17.0194, 0.0]], "lower_crystal": {"fills_the_heights_below_A": -0.118, "vectors_A": [[-4.7664, 0.0, 0.0], [-2.3832, -17.0194, 0.0], [0.0, 3.3371, 0.4719]], "atoms_A": [["Sc", 9.533, 15.351, -0.236], ["Al", 11.916, 13.682, -0.472]]}, "atoms_between_A": [["Sc", 2.392, 1.652, -0.004], ["Al", 4.766, 0.0, 0.0], ["Al", 0.0, 0.0, 0.0], ["Al", 4.745, 3.345, 0.393], ["Sc", 7.164, 1.714, 0.398], ["Al", 9.608, 3.34, 0.47], ["Sc", 2.421, 5.123, 0.604], ["Al", 4.836, 6.873, 0.829], ["Sc", 7.162, 5.028, 0.83], ["Sc", 2.416, 8.384, 1.046], ["Al", 9.597, 6.744, 1.14], ["Al", 4.85, 9.865, 1.212], ["Sc", 7.216, 8.286, 1.483], ["Sc", 2.448, 11.58, 1.512], ["Sc", 7.161, 11.593, 1.663], ["Al", 9.589, 9.965, 1.676], ["Al", 4.793, 13.32, 1.768], ["Al", 9.593, 13.179, 2.0], ["Sc", 2.405, 15.013, 2.123], ["Al", 4.789, 16.765, 2.167], ["Sc", 7.177, 14.98, 2.18], ["Al", 2.386, 2.961, 2.528], ["Sc", 4.819, 1.411, 2.597], ["Al", 9.543, 16.697, 2.602], ["Sc", 9.491, 1.402, 2.628], ["Sc", 4.692, 4.77, 2.917], ["Sc", 9.577, 4.657, 3.047], ["Al", 7.114, 3.201, 3.152], ["Al", 2.31, 6.51, 3.172], ["Al", 7.138, 6.101, 3.625], ["Sc", 4.801, 7.998, 3.628], ["Al", 2.286, 9.655, 3.733], ["Sc", 9.447, 7.977, 3.819], ["Sc", 4.691, 11.187, 3.84], ["Al", 7.14, 9.767, 4.062], ["Al", 2.397, 12.867, 4.096], ["Al", 7.065, 12.788, 4.254], ["Sc", 9.541, 11.335, 4.318], ["Sc", 4.788, 14.713, 4.33], ["Sc", 9.518, 14.514, 4.538], ["Al", 2.307, 16.398, 4.656], ["Al", 7.26, 16.426, 4.669], ["Sc", 2.407, 1.081, 4.792], ["Sc", 2.443, 4.349, 5.091], ["Sc", 7.193, 1.162, 5.123], ["Al", 4.86, 2.919, 5.176], ["Al", 9.566, 2.892, 5.29], ["Al", 4.831, 5.769, 5.64], ["Al", 9.601, 5.732, 5.753], ["Sc", 2.458, 7.685, 5.884], ["Sc", 7.2, 4.27, 6.06], ["Sc", 7.161, 7.578, 6.099], ["Al", 4.84, 12.452, 6.356], ["Al", 4.782, 9.482, 6.362], ["Al", 9.619, 9.288, 6.514], ["Sc", 2.261, 11.134, 6.555], ["Sc", 2.532, 14.31, 6.586], ["Sc", 7.096, 14.333, 6.638], ["Sc", 7.363, 11.108, 6.687], ["Al", 4.812, 16.109, 6.9], ["Al", 9.564, 16.021, 6.984], ["Sc", 4.735, 0.855, 7.171], ["Sc", 9.622, 0.811, 7.188], ["Al", 2.396, 2.633, 7.359], ["Al", 9.577, 13.145, 7.382], ["Al", 2.406, 5.382, 7.693], ["Sc", 4.802, 7.11, 8.185], ["Sc", 4.98, 3.86, 8.227], ["Sc", 9.547, 7.056, 8.254], ["Sc", 9.369, 3.842, 8.275], ["Al", 7.179, 1.699, 8.388], ["Al", 4.833, 13.918, 8.505], ["Al", 7.171, 8.84, 8.698], ["Sc", 2.438, 8.897, 8.779], ["Al", 2.855, 15.761, 8.933], ["Al", 6.776, 15.799, 8.958], ["Sc", 4.928, 10.971, 8.981], ["Al", 7.158, 5.761, 9.033], ["Sc", 9.49, 10.779, 9.067], ["Al", 2.419, 0.68, 9.139], ["Sc", 2.288, 12.999, 9.442], ["Sc", 7.372, 13.078, 9.58], ["Sc", 9.59, 15.633, 9.802], ["Al", 2.402, 6.289, 10.042], ["Sc", 2.422, 3.335, 10.392], ["Sc", 9.402, 1.148, 10.409], ["Sc", 4.958, 1.176, 10.423], ["Al", 4.745, 8.583, 10.529], ["Al", 9.716, 8.452, 10.6], ["Sc", 7.176, 3.405, 10.786], ["Al", 7.186, 10.534, 10.904], ["Al", 2.481, 10.681, 10.913], ["Al", 4.791, 13.175, 11.095], ["Sc", 4.938, 5.634, 11.19], ["Sc", 9.414, 5.581, 11.213], ["Al", 9.645, 13.034, 11.228], ["Al", 2.524, 15.329, 11.496], ["Sc", 7.207, 7.79, 11.515], ["Al", 7.151, 15.353, 11.547], ["Al", 2.41, 0.712, 11.928], ["Al", 7.184, 0.522, 12.044], ["Sc", 2.478, 8.11, 12.202], ["Al", 9.744, 3.046, 12.499], ["Al", 4.631, 3.092, 12.51], ["Sc", 9.625, 10.508, 12.518], ["Sc", 4.812, 10.543, 12.538], ["Al", 2.423, 5.231, 12.774], ["Sc", 2.505, 12.803, 12.898], ["Sc", 7.161, 12.716, 12.9], ["Al", 7.176, 5.418, 13.102], ["Sc", 9.613, 14.974, 13.308], ["Sc", 4.816, 15.032, 13.311], ["Al", 9.419, 7.722, 13.408], ["Al", 5.022, 7.741, 13.435], ["Sc", 4.738, 0.328, 13.656], ["Sc", 0.105, 0.284, 13.667], ["Al", 7.216, 9.838, 13.86], ["Sc", 7.201, 2.652, 13.923], ["Al", 2.451, 10.219, 14.269], ["Sc", 2.411, 2.744, 14.312], ["Al", 9.715, 12.394, 14.651], ["Sc", 4.718, 5.116, 14.651], ["Sc", 9.66, 5.098, 14.654], ["Al", 4.732, 12.4, 14.692], ["Al", 7.219, 14.729, 14.98], ["Sc", 2.422, 7.37, 15.083], ["Al", 2.455, 14.684, 15.092], ["Sc", 7.222, 7.371, 15.307]], "upper_crystal": {"fills_the_heights_above_A": 15.313, "vectors_A": [[-4.7664, 0.0, 0.0], [-2.3832, -17.0194, 0.0], [2.3832, 2.336, 0.4719]], "atoms_A": [["Sc", 4.822, 0.362, 13.779], ["Al", 7.205, 0.029, 15.431]]}}, "notes_on_the_results": {"doubts": ["Fewer than two of the independent searches ended on a form that r²SCAN puts within 0.03 J/m² of this one, so a lower one may well exist.", "One or more candidates' relaxations gave no sound result.", "Atoms in the middle between the two boundaries lie up to 0.3 Å from the crystal's sites, so the junction is strained where it meets the perfect crystals, and a longer cell may give other values.", "The disturbed atoms spread over 14 Å, which leaves on average only 1 Å of undisturbed crystal between one boundary and the next, so thicker grains may give other values.", "In r²SCAN, PBEsol and LAK: a crystal's potential in the slab strays from its bulk's by over 0.15 eV somewhere, so the slab may be too short."]}, "run_times": ["r²SCAN relaxation of the bulk, in our DFT code (2 atoms): 14 s on one H100.", "search for the boundary's low forms, on the learned potentials NEP89, PET-MAD-XS and PET-MAD, 5 runs: 6,228 to 6,286 s each on 32 vCPUs (AMD EPYC).", "anneals by molecular dynamics, and relaxations with a learned potential, and not DFT, 3 runs (256 to 272 atoms): 636 to 685 s each on one shared H100.", "r²SCAN relaxation of a form of the boundary, in our DFT code, 18 runs (252 to 272 atoms): 158 to 672 s each on 16 vCPUs (AMD EPYC, AMD EPYC 9755, AMD EPYC 9R45, Intel Xeon, Intel Xeon 6975P-C).", "r²SCAN single points of the grains' perfect crystals, in our DFT code, 2 runs (2 atoms): 12 to 51 s each on 16 vCPUs (Intel Xeon, Intel Xeon 6975P-C).", "r²SCAN single point of the bicrystal, in our DFT code, 2 runs (252 to 268 atoms): 989 to 2,837 s each on 32 vCPUs (AMD EPYC, Intel Xeon).", "PBEsol relaxation of the bulk, in our DFT code (2 atoms): 8 s on 16 vCPUs (AMD EPYC 9755).", "PBEsol single point of the bicrystal, in our DFT code (252 atoms): 739 s on 32 vCPUs (Intel Xeon).", "PBEsol single points of the grains' perfect crystals, in our DFT code (2 atoms): 33 s on 16 vCPUs (Intel Xeon 6975P-C).", "RPBE relaxation of the bulk, in our DFT code (2 atoms): 6 s on 16 vCPUs (AMD EPYC).", "RPBE single point of the bicrystal, in our DFT code (252 atoms): 460 s on 32 vCPUs (AMD EPYC).", "RPBE single points of the grains' perfect crystals, in our DFT code (2 atoms): 41 s on 16 vCPUs (Intel Xeon Platinum 8488C).", "r²SCAN transmission in our DFT code, 2 runs (384 to 392 atoms): 151 to 165 s each on one H100.", "PBEsol transmission in our DFT code (384 atoms): 140 s on one H100.", "LAK transmission in our DFT code (384 atoms): 750 s on one H100."]}